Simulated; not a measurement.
{"defect": "interstitial Ti", "place": "2.0 Å into the Si from interface 1, the (001) interface of Si₀.₇₅Ge₀.₂₅ under Si", "stack": "Si₀.₇₅Ge₀.₂₅ on Si(001)", "series": ["an interstitial at one place by the interface (at atom Si125) in a stack of Si₀.₇₅Ge₀.₂₅ on Si(001), by its element"], "model": "The clean cell has 240 atoms and is 12.2 × 12.2 Å in the plane. It repeats 17 Å of Si₀.₇₅Ge₀.₂₅ and 16 Å of Si, with no vacuum. The cell is a coherent (001) superlattice of 17 Å of Si₀.₇₅Ge₀.₂₅ and 16 Å of Si, with Si's r²SCAN lattice constant in the plane (a = 5.444 Å). The Si₀.₇₅Ge₀.₂₅ is compressed by 0.9%. The alloy is quasi-random, with nearly its mean composition in each plane, and its band edges are those of a small cell that was chosen to match larger random ones'. It was built from the ideal lattices, and r²SCAN relaxed its atoms and, with the alloy ordered, its period.", "method": "Plane-wave PAW DFT in our DFT code, with waves that fade out about a cutoff of 510 eV and end at 561, the one k-point (¼, ¼, ¼) and 0.01 eV of Gaussian smearing. The meta-GGA r²SCAN and the screened hybrid HSE06 each relaxed all the atoms, at a fixed lattice. The learned potential PET-MAD, which knows no charge, relaxed 64 starts near this site and proposed 16 forms. Rough neutral single points, and then the relaxed states' orbitals, suggested which charges could be stable with the Fermi level between about -0.3 and 1.1 eV on HSE06's scale below. No charge past ±4 was tried, nor past ±2 in a cell that differs from the clean one only by an O atom or an added H. r²SCAN relaxed the likeliest forms, and some that were built by rule, with the charge +4, +3, +2, +1, 0, −1, −2, −3 or −4. In each charge that it held, it also relaxed any new form among the lowest two that another learned potential found from those forms and 32 or more distortions. That search had two rounds, whose starts and forms are counted together, repeats included. The second had more and other distortions, and handed up to twice as many forms to r²SCAN. HSE06 relaxed the lowest of them and further starts, with the charge +3, +2, +1, 0, −1 or −2. Each charge's lowest state was then solved again, in every functional, with a free spin and a search for lower electronic states. A charge counts only if it stays at the defect. Its periodic images are removed by this study's own solution of Komsa and Pasquarello's model, with a Gaussian charge and a fitted dipole between layers of calculated permittivity, lined up at the far atoms. As a check, HSE06 relaxed each state again in a cell of twice the area, without that search. A layer's band edges are calculated apart, in the same functional on a k-mesh, and lined up by the potential at its inner atoms. They are the bulk material's, and lack a thin layer's confinement, though a monolayer's are those of the lone sheet. A crystal's have r²SCAN's shift from spin–orbit coupling, which nothing else has, and a glass's lie in the tails of its bands. No energy has vibrations or temperature.", "known_errors": "Against 10 measured levels of dangling bonds at Si and SiC under SiO₂, HSE06 was 0.58 eV off on average (28% of the gap). That failed our check, as it did no better between like cases than predicting no change. On Si its +1/0 levels were on average 0.31 eV too low (28%), and its 0/−1 levels 0.13 eV too high (12%). On SiC those of a C adatom over a second-layer C, which may not be the measured centre, were 2.01 eV too high (62%). Against 46 measured levels of main-group defects in bulk crystals, placed in the middle of such stacks' channels, HSE06 gave a value for 43, and was 0.13 eV off on average (7% of the gap). That missed our marks, but beat predicting no change between like cases. Against 24 measured levels of transition metals placed likewise, HSE06 was 0.18 eV off on average (13% of the gap). That passed our check. Against 7 measured valence offsets of heterojunctions, HSE06 was 0.12 eV off on average (23% of their size). That missed our marks, but beat predicting no change between like cases. HSE06's isotropic hyperfine couplings were a median of 22% from 9 measured ones. That missed our marks, but beat predicting no change between like cases. This stack's HSE06 barrier for holes from Si₀.₇₅Ge₀.₂₅ into Si, as a mean over its interfaces, is 0.04 eV (21%) over the median of 4 laboratories' measurements. A 4×4 k-mesh moved r²SCAN's formation energies of seven defects by up to 0.03 eV (about 1%) in a stack on Si that is 12 Å wide, and a Si vacancy's by 0.18 eV (about 5%) in one of 11 Å. The search for forms had one round unless the method says two, and it can miss a lower one, above all in a glass. After one round, a harder search put some charge over 0.1 eV lower in r²SCAN in 18 of 70 random defects, by 0.55 eV on average (19% of those formation energies) and up to 1.3. After two, a third round did so in 8 of 50 others, by 0.47 eV on average (23% of those formation energies) and up to 1.0. A state with fewer than two unpaired electrons had our DFT code's light search for lower electronic states, and its standard one lowered none of 180 such states. In 139 defects, VASP's r²SCAN levels on the same structures differed by 0.02 eV on average (0.8% of the first layer's HSE06 gap).", "notes": ["At a level outside the gap of Si₀.₇₅Ge₀.₂₅, one of the two charges would in time give its carrier to those bands. It stays at the defect here, since this thin cell's gap is wider or its own atoms hold it."], "conventions": "Edges, levels and orbitals count from each functional's own valence edge of Si₀.₇₅Ge₀.₂₅, where that layer comes nearest to the defect. A formation energy has the Fermi level there, and exchanges atoms with hcp Ti. A solid element has its r²SCAN structure, a dense k-mesh, and no spin unless it's Cr, Mn, Fe, Co or Ni. A hybrid's energy for a metal is a doubtful zero, as the program often warned there of an unstable state, and its search lowered Co and Ni by 0.1 to 0.3 eV an atom. Atoms keep their numbers in the clean stack. The near atoms' places count from the defect's centre, with z across the layers. Each is at its periodic image nearest that, so a bond may cross the cell's edge. An IAO charge is an atom's charge in our DFT code's intrinsic atomic orbitals. A distortion includes any shift of whole layers against each other, which so small a cell can exaggerate.", "band_edges_eV": {"HSE06": {"Si₀.₇₅Ge₀.₂₅": {"valence": 0.0, "conduction": 0.91}, "Si": {"valence": -0.26, "conduction": 0.86}}, "HISS": {"Si₀.₇₅Ge₀.₂₅": {"valence": 0.0, "conduction": 1.17}, "Si": {"valence": -0.28, "conduction": 1.12}}, "TASK": {"Si₀.₇₅Ge₀.₂₅": {"valence": 0.0, "conduction": 0.83}, "Si": {"valence": -0.25, "conduction": 0.75}}, "r²SCAN": {"Si₀.₇₅Ge₀.₂₅": {"valence": 0.0, "conduction": 0.57}, "Si": {"valence": -0.24, "conduction": 0.52}}, "G₀W₀ from HSE06, in the bulk crystal, on HSE06's scale, with no like correction to the defect's levels": {"known_error": "G₀W₀'s edges aren't shown to be better than the hybrids'. It has no vertex terms or vibrations, its gap of Si is 1.41 eV, or 26% over the 1.12 measured at room temperature, and a start from r²SCAN made seven crystals' gaps 6 to 15% narrower.", "Si₀.₇₅Ge₀.₂₅": {"valence": -0.55, "conduction": 0.62}, "Si": {"valence": -0.81, "conduction": 0.6}}}, "lowest held charges as the Fermi level rises through the gap of Si₀.₇₅Ge₀.₂₅": {"HSE06": ["+1", "0"], "HISS": ["+2", "+1"], "TASK": ["+1", "0"], "r²SCAN": ["+1", "0"]}, "charge_transition_levels": [{"charges": "+2/+1", "eV": {"HSE06": -0.12, "HISS": 0.03, "TASK": -0.31, "r²SCAN": -0.27}, "against Si₀.₇₅Ge₀.₂₅": {"under the valence edge": ["HSE06", "TASK", "r²SCAN"], "in the gap": ["HISS"]}, "in_HSE06": {"both_charges_can_be_the_lowest": true, "mass_weighted_distortion_angstrom_root_u": 0.9, "from the edges of Si₀.₇₅Ge₀.₂₅, eV": {"over_valence": -0.12, "under_conduction": 1.04}, "from the edges of Si, eV": {"over_valence": 0.14, "under_conduction": 0.99}, "at the fixed atoms of charge +2": {"vertical_level_eV": -0.07, "relaxation_energy_eV": 0.06}, "at the fixed atoms of charge +1": {"vertical_level_eV": -0.18, "relaxation_energy_eV": 0.05}, "eV in a cell of twice the area": -0.13}}, {"charges": "+1/0", "eV": {"HSE06": 0.76, "TASK": 0.63, "r²SCAN": 0.42}, "against Si₀.₇₅Ge₀.₂₅": {"in the gap": ["HSE06", "TASK", "r²SCAN"]}, "in_HSE06": {"both_charges_can_be_the_lowest": true, "mass_weighted_distortion_angstrom_root_u": 0.4, "from the edges of Si₀.₇₅Ge₀.₂₅, eV": {"over_valence": 0.76, "under_conduction": 0.16}, "from the edges of Si, eV": {"over_valence": 1.02, "under_conduction": 0.11}, "at the fixed atoms of charge 0": {"vertical_level_eV": 0.75, "relaxation_energy_eV": 0.01}, "eV in a cell of twice the area": 0.79}}], "U = E(q+1) + E(q−1) − 2E(q), in eV, by q": {"+1": {"HSE06": 0.88, "TASK": 0.95, "r²SCAN": 0.69}, "0": {"r²SCAN": 0.17}}, "charge_states": [{"charge": "+2", "formation_energy_eV": {"HSE06": 0.84, "HISS": 0.39, "r²SCAN": 1.29}, "in_HSE06": {"net_spin_moment_mu_B": 2, "atoms": [{"atom": "Ti241", "bonds_angstrom": {"Si126": 2.475, "Si141": 2.479, "Si150": 2.479, "Si125": 2.51, "Si131": 2.723, "Si140": 2.744, "Si116": 2.761, "Si136": 2.801, "Si156": 2.813, "Si133": 2.813}, "iao_charge": 0.6}], "new_bonds_angstrom": {"Si116–Ti241": 2.76, "Si125–Ti241": 2.51, "Si126–Ti241": 2.48, "Si131–Ti241": 2.72, "Si133–Ti241": 2.81, "Si136–Ti241": 2.8, "Si140–Ti241": 2.74, "Si141–Ti241": 2.48, "Si150–Ti241": 2.48, "Si156–Ti241": 2.81}, "largest_move_of_a_host_atom_angstrom": {"within 5 Å": 0.18, "beyond": 0.05}, "hirshfeld_spins": {"Ti241": 1.2}, "hyperfine_couplings_MHz": [{"atom": "Ti241", "isotope": "Ti-47", "isotropic": 15.1, "principal_values": [11.6, 13.8, 20.0]}, {"atom": "Si133", "isotope": "Si-29", "isotropic": -3.9, "principal_values": [-13.8, 0.9, 1.2]}, {"atom": "Si156", "isotope": "Si-29", "isotropic": -3.6, "principal_values": [-13.4, 1.3, 1.4]}, {"atom": "Si136", "isotope": "Si-29", "isotropic": -3.3, "principal_values": [-13.3, 1.6, 1.9]}], "localised_orbitals": [{"eV": 0.08, "spin": "up", "filling": 0.0, "share_on_the_near_atoms": 0.69, "largest_shares": {"Ti241": 0.3, "Si131": 0.06, "Si116": 0.05, "Si140": 0.05}}, {"eV": 0.35, "spin": "down", "filling": 0.0, "share_on_the_near_atoms": 0.59, "largest_shares": {"Ti241": 0.21, "Si116": 0.05, "Si131": 0.05, "Si125": 0.04}}], "included_correction_for_periodic_images_eV": 0.2, "near_atoms_angstrom": {"Ti241": [-0.02, 0.0, -0.01], "Si126": [1.92, 0.63, -1.41], "Si150": [0.66, -1.89, 1.44], "Si141": [-0.59, 1.92, 1.46], "Si125": [-1.96, -0.66, -1.46], "Si131": [-2.46, 1.21, 0.0], "Si140": [-1.25, -2.45, -0.01], "Si116": [-0.03, -0.03, -2.77], "Si136": [1.26, 2.49, 0.01], "Si133": [2.5, -1.25, 0.0], "Si156": [0.01, 0.01, 2.8], "Si130": [-0.56, -4.27, -1.34], "Si129": [-3.05, 3.05, -1.33], "Si145": [-3.05, -3.04, 1.38], "Si121": [0.64, 4.29, -1.36], "Si143": [4.28, -0.61, 1.4], "Si146": [3.07, 3.05, 1.4]}}, "change of HSE06's formation energy in a cell of twice the area, eV": 0.0, "higher_forms_without_the_electronic_search": {"r²SCAN": [{"eV_higher": 0.38, "net_spin_moment_mu_B": 0, "new_bonds_angstrom": {"Si110–Ti241": 2.7, "Si112–Ti241": 2.49, "Si116–Ti241": 2.48, "Si122–Ti241": 2.83, "Si125–Ti241": 2.72, "Si126–Ti241": 2.83, "Si130–Ti241": 2.69, "Si133–Ti241": 2.43, "Si140–Ti241": 2.49, "Si150–Ti241": 2.85}}]}}, {"charge": "+1", "formation_energy_eV": {"HSE06": 0.71, "HISS": 0.42, "r²SCAN": 1.02}, "in_HSE06": {"net_spin_moment_mu_B": 3, "atoms": [{"atom": "Ti241", "bonds_angstrom": {"Si126": 2.47, "Si125": 2.473, "Si141": 2.474, "Si150": 2.475, "Si140": 2.761, "Si136": 2.764, "Si131": 2.764, "Si133": 2.768, "Si156": 2.773, "Si116": 2.782}, "iao_charge": 0.42}], "new_bonds_angstrom": {"Si116–Ti241": 2.78, "Si125–Ti241": 2.47, "Si126–Ti241": 2.47, "Si131–Ti241": 2.76, "Si133–Ti241": 2.77, "Si136–Ti241": 2.76, "Si140–Ti241": 2.76, "Si141–Ti241": 2.47, "Si150–Ti241": 2.47, "Si156–Ti241": 2.77}, "largest_move_of_a_host_atom_angstrom": {"within 5 Å": 0.12, "beyond": 0.03}, "hirshfeld_spins": {"Ti241": 1.52}, "hyperfine_couplings_MHz": [{"atom": "Ti241", "isotope": "Ti-47", "isotropic": 12.8, "principal_values": [12.7, 12.8, 12.9]}, {"atom": "Si116", "isotope": "Si-29", "isotropic": 0.6, "principal_values": [-6.3, 4.0, 4.2]}, {"atom": "Si136", "isotope": "Si-29", "isotropic": 0.6, "principal_values": [-6.2, 3.9, 4.2]}, {"atom": "Si140", "isotope": "Si-29", "isotropic": 0.6, "principal_values": [-6.1, 3.8, 4.0]}], "localised_orbitals": [{"eV": -0.36, "spin": "up", "filling": 1.0, "share_on_the_near_atoms": 0.53, "largest_shares": {"Ti241": 0.25}}, {"eV": -0.33, "spin": "up", "filling": 1.0, "share_on_the_near_atoms": 0.61, "largest_shares": {"Ti241": 0.28, "Si133": 0.05}}, {"eV": -0.29, "spin": "up", "filling": 1.0, "share_on_the_near_atoms": 0.52, "largest_shares": {"Ti241": 0.24, "Si131": 0.04, "Si116": 0.04}}], "included_correction_for_periodic_images_eV": 0.05, "near_atoms_angstrom": {"Ti241": [0.0, 0.0, 0.0], "Si126": [1.91, 0.62, -1.43], "Si125": [-1.92, -0.63, -1.43], "Si150": [0.64, -1.91, 1.44], "Si141": [-0.63, 1.92, 1.44], "Si140": [-1.23, -2.47, 0.01], "Si136": [1.25, 2.46, 0.01], "Si131": [-2.48, 1.23, 0.02], "Si133": [2.47, -1.25, 0.0], "Si156": [0.0, 0.0, 2.78], "Si116": [0.0, -0.02, -2.78], "Si130": [-0.57, -4.27, -1.34], "Si129": [-3.05, 3.06, -1.33], "Si143": [4.26, -0.61, 1.39], "Si145": [-3.06, -3.04, 1.38], "Si121": [0.64, 4.28, -1.35], "Si146": [3.06, 3.04, 1.39]}}, "change of HSE06's formation energy in a cell of twice the area, eV": 0.0, "higher_forms_without_the_electronic_search": {"HSE06": [{"eV_higher": 0.07, "net_spin_moment_mu_B": 3, "new_bonds_angstrom": {"Si101–Ti241": 2.8, "Ge111–Ti241": 2.5, "Si116–Ti241": 2.48, "Si121–Ti241": 2.79, "Si125–Ti241": 2.76, "Si126–Ti241": 2.76, "Si129–Ti241": 2.79, "Si131–Ti241": 2.48, "Si136–Ti241": 2.47, "Si141–Ti241": 2.77}}], "r²SCAN": [{"eV_higher": 0.07, "net_spin_moment_mu_B": 3, "new_bonds_angstrom": {"Si101–Ti241": 2.8, "Ge111–Ti241": 2.5, "Si116–Ti241": 2.48, "Si121–Ti241": 2.79, "Si125–Ti241": 2.76, "Si126–Ti241": 2.76, "Si129–Ti241": 2.79, "Si131–Ti241": 2.48, "Si136–Ti241": 2.47, "Si141–Ti241": 2.78}}, {"eV_higher": 0.25, "net_spin_moment_mu_B": 1, "new_bonds_angstrom": {"Si116–Ti241": 2.79, "Si125–Ti241": 2.47, "Si126–Ti241": 2.46, "Si131–Ti241": 2.76, "Si133–Ti241": 2.77, "Si136–Ti241": 2.77, "Si140–Ti241": 2.76, "Si141–Ti241": 2.47, "Si150–Ti241": 2.47, "Si156–Ti241": 2.78}}]}}, {"charge": "0", "formation_energy_eV": {"HSE06": 1.47, "r²SCAN": 1.44}, "in_HSE06": {"net_spin_moment_mu_B": 2, "atoms": [{"atom": "Ti241", "bonds_angstrom": {"Si126": 2.456, "Si125": 2.461, "Si150": 2.471, "Si141": 2.474, "Si140": 2.75, "Si136": 2.752, "Si131": 2.766, "Si156": 2.767, "Si133": 2.77, "Si116": 2.791}, "iao_charge": 0.36}], "new_bonds_angstrom": {"Si116–Ti241": 2.79, "Si125–Ti241": 2.46, "Si126–Ti241": 2.46, "Si131–Ti241": 2.77, "Si133–Ti241": 2.77, "Si136–Ti241": 2.75, "Si140–Ti241": 2.75, "Si141–Ti241": 2.47, "Si150–Ti241": 2.47, "Si156–Ti241": 2.77}, "largest_move_of_a_host_atom_angstrom": {"within 5 Å": 0.11, "beyond": 0.03}, "hirshfeld_spins": {"Ti241": 1.34}, "hyperfine_couplings_MHz": [{"atom": "Ti241", "isotope": "Ti-47", "isotropic": 18.3, "principal_values": [16.7, 18.9, 19.2]}, {"atom": "Si140", "isotope": "Si-29", "isotropic": 1.3, "principal_values": [-9.1, 6.2, 6.7]}, {"atom": "Si136", "isotope": "Si-29", "isotropic": 2.2, "principal_values": [-8.4, 7.4, 7.7]}, {"atom": "Si156", "isotope": "Si-29", "isotropic": 2.4, "principal_values": [-6.5, 6.4, 7.3]}], "localised_orbitals": [{"eV": -0.11, "spin": "up", "filling": 1.0, "share_on_the_near_atoms": 0.68, "largest_shares": {"Ti241": 0.33}}, {"eV": -0.07, "spin": "up", "filling": 1.0, "share_on_the_near_atoms": 0.69, "largest_shares": {"Ti241": 0.32}}, {"eV": 0.0, "spin": "up", "filling": 1.0, "share_on_the_near_atoms": 0.66, "largest_shares": {"Ti241": 0.31, "Si116": 0.06, "Si131": 0.05}}], "included_correction_for_periodic_images_eV": 0.0, "near_atoms_angstrom": {"Ti241": [0.0, 0.0, 0.0], "Si126": [1.9, 0.61, -1.44], "Si125": [-1.9, -0.62, -1.43], "Si150": [0.65, -1.91, 1.43], "Si141": [-0.64, 1.91, 1.43], "Si140": [-1.23, -2.46, 0.01], "Si136": [1.24, 2.46, 0.01], "Si131": [-2.48, 1.23, 0.03], "Si156": [0.0, 0.0, 2.77], "Si133": [2.47, -1.25, 0.01], "Si116": [0.0, -0.02, -2.79], "Si130": [-0.56, -4.26, -1.34], "Si129": [-3.05, 3.05, -1.33], "Si145": [-3.05, -3.04, 1.38], "Si146": [3.05, 3.03, 1.39], "Si121": [0.64, 4.27, -1.35], "Si143": [4.26, -0.62, 1.39]}}, "change of HSE06's formation energy in a cell of twice the area, eV": 0.03, "higher_forms_without_the_electronic_search": {"r²SCAN": [{"eV_higher": 0.24, "net_spin_moment_mu_B": 0, "new_bonds_angstrom": {"Si110–Ti241": 2.71, "Si112–Ti241": 2.53, "Si116–Ti241": 2.43, "Si122–Ti241": 2.72, "Si125–Ti241": 2.82, "Si126–Ti241": 2.84, "Si130–Ti241": 2.64, "Si133–Ti241": 2.43, "Si140–Ti241": 2.45, "Si150–Ti241": 2.83}}]}}], "charges_tried_and_not_held": {"HSE06": {"+3": "a hole lay in the stack's own filled states, wholly or in part", "−1": "an electron lay in the stack's own empty states, wholly or in part", "−2": "an electron lay in the stack's own empty states, wholly or in part"}, "HISS": {"0": "an electron lay in the stack's own empty states, wholly or in part"}, "r²SCAN": {"+4": "a hole lay in the stack's own filled states, wholly or in part", "+3": "a hole lay in the stack's own filled states, wholly or in part", "−3": "an electron lay in the stack's own empty states, wholly or in part", "−4": "an electron lay in the stack's own empty states, wholly or in part"}}, "agreement_of_the_functionals": {"values_of_U_of_one_sign": "1 of 1", "formation_energies_of_one_sign": "3 of 3"}, "run_times": ["r²SCAN relaxation in our DFT code (240 atoms): 38 s on 16 vCPUs (AMD EPYC).", "search of the defect's forms with the learned potential PET-MAD, 2 runs (241 atoms): 212 to 325 s each on 16 vCPUs (AMD EPYC, Intel Xeon).", "r²SCAN single point with a search for lower states in our DFT code (240 atoms): 121 s on 16 vCPUs (AMD EPYC).", "r²SCAN rough single points on the proposed forms in our DFT code, 4 runs (241 atoms): 142 to 212 s each on 16 vCPUs (AMD EPYC 9755, Intel Xeon 6975P-C, Intel Xeon Platinum 8488C).", "r²SCAN relaxation in our DFT code, 58 runs (241 atoms): 10 to 29 s each on one H100.", "relaxations with a learned potential, and not DFT, 9 runs (241 atoms): 5 to 12 s each on one shared H100.", "r²SCAN single point with a search for lower states in our DFT code, 5 runs (241 atoms): 15 to 53 s each on one H100.", "HSE06 relaxation in our DFT code, 2 runs (240 to 480 atoms): 15 to 34 s each on one H200.", "HSE06 single point with a search for lower states in our DFT code (240 atoms): 36 s on one H200.", "HSE06 relaxation in our DFT code, 11 runs (241 to 481 atoms): 19 to 155 s each on one H100.", "HSE06 single point with a search for lower states in our DFT code, 7 runs (241 atoms): 84 to 224 s each on one H100.", "HISS single point with a search for lower states in our DFT code, 3 runs (241 atoms): 79 to 128 s each on one H100.", "HISS single point with a search for lower states in our DFT code (240 atoms): 59 s on one H200.", "TASK single point with a search for lower states in our DFT code, 3 runs (241 atoms): 18 to 24 s each on one H100.", "TASK single point with a search for lower states in our DFT code (240 atoms): 140 s on 16 vCPUs (AMD EPYC)."]}